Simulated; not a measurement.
{"step": "SiHCl3* → SiHCl2* + Cl*", "covered_by": "PF3*, 3 in the cell, or 2.9 a nm²", "face": "δ-Ni₂Si(100)", "about": "Part of a network of reactions for the thermal atomic layer deposition of Ni2Si on itself. The slab was cut from the crystal at rev-vdW-DF2's lattice (a = 5.016, b = 3.715, c = 7.040 Å), and is 6.9 Å thick, with its lowest 44% of atoms held and Ni outermost. In rev-vdW-DF2 it had the lowest surface energy, by only 1 to 3%, of 57 endings of 9 low-index faces that aren't polar, each in its smallest cell, at chemical potentials midway between those of the film's equilibria with its two neighbouring solids. In rev-vdW-DF2's tests of this slab with Cl, CO and an adatom, a finer k-mesh than the energies' moved an energy of adsorption by up to 0.007 eV (0.5%), a wider cell (where the site was the same) by 0.009 eV (0.7%), and more held layers by 0.07 eV (5.0%), where the percentages are of those energies' mean size. The film is taken to be this form of the crystal, though it may grow in another, or be amorphous.", "method": "Plane-wave PAW DFT in our DFT code. rev-vdW-DF2 made the structures and vibrations, from starts that learned potentials proposed, and r²SCAN+rVV10, optB88-vdW and RPBE are single points on those structures. optB88-vdW is close kin to rev-vdW-DF2, so their agreement shows little. RPBE has no dispersion, so it binds large fragments too weakly, to the slab and to each other. A star marks what is adsorbed. Energies are electronic, with no zero-point energy unless they say so. PET-MAD ran with D3 dispersion. The slab is Ni48Si24, with its lowest 32 atoms held, in a cell of 1.05 nm² by 22.5 Å, with a dipole correction. Its k-mesh is 2×2 shifted for structures and 3×3 for energies, which are extrapolated from a Gaussian smearing of 0.2 eV. Each energy had a search for lower electronic states. rev-vdW-DF2's also tested for a magnet, and the other methods have spin only where it found one. In a bond or a structure the slab's atoms are marked (s) and the layer's (l), and z is from the slab's highest atom under the layer alone. Atoms count as bonded within 1.22 times the sum of their covalent radii plus 0.1 Å, and hollows of different stacking aren't told apart. Wavenumbers are with the slab held still, so by the reduced mass the stretch of a bond to one of its atoms is too low, by up to about half where that atom is much the lighter. The layer is held still too, so the stretch of a heavy atom's bond to one of its light atoms can be several times too low. The layer's copies are spectators, and whatever the equation names is added to them. Every structure has that same count, which stay whole on the slab but are arranged anew, and its energy is taken against the layer alone, as its own search arranged it, which needn't be the lowest way. What is added can squeeze the spectators into the rest of a small cell, which can cost more than on a wide face at this coverage. Only a metal atom that is added, bare or in a complex, may bond to spectators, and not if one of its ligands is their like. Any other bond to one counts as another species, and so as another step. Whether such a layer would form, or last at a process's temperature, isn't tested here. Each reactant and product is at its lowest found, in a cell of its own with the whole layer. But SiHCl3* was sought by landing the free molecule, so a lower form may lie behind a barrier. A path may pass through such a form, and the values still count from the given one.", "the_layer_alone_in_rev-vdW-DF2": {"copies_by_their_bonds": {"P to 1 Ni": 3}}, "search": "The learned potential PET-MAD began 18 scans and 40 guesses with the bonds half made, tried tops in 96 further arrangements of the spectators, and refined the lowest. DFT tried 3 of its lowest paths, and a lower one may exist. Moves between sites, of the spectators too, are taken to be faster than the step.", "known_errors": ["Against 15 barriers of small molecules on Ru, Rh, Ir and NiAl, derived from measurements (three are those of functionals that match molecular beams, one of them RPBE), the mean absolute error was 0.41 eV (46% of the mean size) in rev-vdW-DF2, 0.50 (55%) in r²SCAN+rVV10, 0.35 (39%) in optB88-vdW and 0.16 (18%) in RPBE. On average rev-vdW-DF2 put the 7 from the gas 0.56 eV (77%) too low, the 5 splittings on the surface 0.29 eV (31%) too low and the 3 recombinations 0.28 eV (22%) too high. In rev-vdW-DF2, 29 differences between them of over 0.2 eV (0.87 on average) were 58% off, and 86% had the right sign. So rev-vdW-DF2 missed our pass mark (0.2 eV and 25%, with differences under 50% off and 85% right in sign). RPBE met it. Trends between faces are barely tested. No measured case had a halogen, a precursor or a large ligand, or was on Mo or a silicide.", "That check is of clean faces. Among spectators only two values were checked, water's binding among O on Ru and CO's barrier to burning among O on Rh (with 0.44 of a layer, against the measured 0.5), and the mean absolute error was 0.18 eV (20% of the mean size) in rev-vdW-DF2, 0.33 (37%) in r²SCAN+rVV10, 0.18 (21%) in optB88-vdW and 0.27 (30%) in RPBE. These are too few for a pass.", "A lower arrangement may exist. A fragment that is no step's reactant has seldom had such a start.", "Of 161 random states and tops on covered faces, a search twice as long from another seed found one lower by over 0.1 eV for 29 (18%), by 1.12 eV at most, and only a higher one for 25. It found one for 1 of the 2 that had none.", "In 14 random cases with no spin in the narrower cells, VASP's r²SCAN+rVV10 gave the saddles' heights over their two ends within 0.008 eV of this program's on average (1.0% of their mean size), and 0.04 eV at worst."], "outcome": "The top is a saddle that was converged on DFT's forces, with a negative curvature along its mode. DFT relaxations from its two sides gave the structures before and after it. Those could stop at 0.05 eV/Å, so either may be a shelf and no true minimum.", "top_above_the_reactants_eV": {"covered": {"rev-vdW-DF2": 0.45, "r²SCAN+rVV10": 0.59, "optB88-vdW": 0.44, "RPBE": 0.52, "range": "0.15 eV, 30% of their mean size (0.15 eV without RPBE)"}, "clean": {"rev-vdW-DF2": 0.26, "r²SCAN+rVV10": 0.28, "optB88-vdW": 0.28, "RPBE": 0.3}}, "top_above_the_free_molecule_eV": {"covered": {"rev-vdW-DF2": -0.79, "r²SCAN+rVV10": -0.87, "optB88-vdW": -0.86, "RPBE": 0.69, "range": "1.56 eV, 194% of their mean size (0.08 eV without RPBE)", "signs": "differ, but only by RPBE's"}, "clean": {"rev-vdW-DF2": -1.31, "r²SCAN+rVV10": -1.53, "optB88-vdW": -1.24, "RPBE": -0.32}}, "top_above_the_products_eV": {"covered": {"rev-vdW-DF2": 1.16, "r²SCAN+rVV10": 1.38, "optB88-vdW": 1.03, "RPBE": 1.12, "range": "0.35 eV, 30% of their mean size (0.35 eV without RPBE)"}, "clean": {"rev-vdW-DF2": 0.93, "r²SCAN+rVV10": 1.11, "optB88-vdW": 0.81, "RPBE": 0.74}}, "reaction_energy_eV": {"covered": {"rev-vdW-DF2": -0.71, "r²SCAN+rVV10": -0.79, "optB88-vdW": -0.59, "RPBE": -0.6, "range": "0.20 eV, 30% of their mean size (0.20 eV without RPBE)", "signs": "agree"}, "clean": {"rev-vdW-DF2": -0.68, "r²SCAN+rVV10": -0.83, "optB88-vdW": -0.53, "RPBE": -0.44}}, "rise_of_the_top_from_the_clean_face_eV": {"rev-vdW-DF2": 0.53, "r²SCAN+rVV10": 0.66, "optB88-vdW": 0.37, "RPBE": 1.01, "range": "0.64 eV, 100% of their mean size (0.29 eV without RPBE)", "signs": "agree"}, "entrance": "PET-MAD pressed the molecule through the layer onto the slab and lifted it off in several ways, and DFT relaxed only the highest point of the lowest one or two, with the height of its centre held and springs that keep its bonds from stretching far, which can raise it. A point whose layer then moved by over 0.8 Å is passed over, so the easiest way in may be lower. It lay 6.3 Å from the slab, and at -0.14 eV against the free molecule in rev-vdW-DF2. So no clear barrier over the gas was seen, but the potential may hide one further in. The layer moved by up to 0.4 Å in that relaxation, so a point further in may lie higher.", "rates": {"about": "By transition-state theory, at kT/h over the highest in free energy of the top and the two sides, with no tunnelling, diffusion or count of equivalent paths. Where two fragments meet, a constant is per site, and is to be multiplied by both coverages. The adsorbate's atoms vibrate harmonically on a rigid slab, with imaginary modes and those under 50 cm⁻¹ raised to that, which understates the entropy of what is loosely bound. They leave out the layer's own vibrations and the entropy of its arrangements.", "°C": [200, 300, 400], "forward": {"rev-vdW-DF2_zero_point_change_to_the_top_eV": -0.01, "rev-vdW-DF2_prefactor_over_the_top_at_300_°C_per_s": "3.9e+12", "log10_rate_constant_per_s": {"rev-vdW-DF2": [7.9, 8.8, 9.3], "r²SCAN+rVV10": [6.4, 7.5, 8.3], "optB88-vdW": [8.0, 8.8, 9.4], "RPBE": [7.2, 8.1, 8.8], "range": [1.6, 1.3, 1.1], "range_without_RPBE": [1.6, 1.3, 1.1]}}, "backward": {"rev-vdW-DF2_zero_point_change_to_the_top_eV": -0.02, "rev-vdW-DF2_prefactor_over_the_top_at_300_°C_per_s": "4.7e+12", "log10_rate_constant_per_s": {"rev-vdW-DF2": [0.5, 2.6, 4.1], "r²SCAN+rVV10": [-1.8, 0.7, 2.5], "optB88-vdW": [1.9, 3.8, 5.1], "RPBE": [0.9, 3.0, 4.5], "range": [3.7, 3.1, 2.6], "range_without_RPBE": [3.7, 3.1, 2.6]}}, "from_the_gas": {"about": "Of an ideal gas that is trapped at every collision, and then either leaves or takes this step, on 15 sites a nm². It assumes a free way to where the path begins, which may be a ready hole in the layer, so the real chance may be orders of magnitude lower.", "collisions_per_site_and_s_at_10_Pa": [6900.0, 6300.0, 5800.0], "log10_chance_per_collision_if_the_way_in_is_free": {"rev-vdW-DF2": [0.0, 0.0, 0.0], "r²SCAN+rVV10": [0.0, 0.0, 0.0], "optB88-vdW": [0.0, 0.0, 0.0], "RPBE": [-12.1, -10.7, -9.7], "range": [12.1, 10.7, 9.7], "range_without_RPBE": [0.0, 0.0, 0.0]}}}, "in_rev-vdW-DF2": {"apart": {"SiHCl3*": "Si to 1 Ni; H to 1 Ni; Cl to 1 Ni", "Cl*": "Cl to 2 Ni", "SiHCl2*": "Si to 3 Ni; H to 1 Ni; Cl to 1 Ni"}, "along_the_path": {"before": {"eV_against_the_top_on_the_structures_mesh": -0.26, "parting_Cl1–Si2_Å": 2.64, "bonded": "Cl to 2 Ni; Si to 2 Ni; H to 1 Ni; Cl to 1 Ni"}, "top": {"eV_against_the_top_on_the_structures_mesh": 0.0, "parting_Cl1–Si2_Å": 3.27, "bonded": "Cl to 1 Ni (×2); Si to 2 Ni and 1 Si; H to 1 Ni"}, "after": {"eV_against_the_top_on_the_structures_mesh": -0.39, "parting_Cl1–Si2_Å": 4.28, "bonded": "Cl to 1 Ni and 1 Si; Si to 2 Ni and 1 Si; H to 1 Ni; Cl to 2 Ni"}}, "at_the_top": {"bonds_to_the_slab_Å": {"Cl1–Ni(s)": [2.17], "Si2–Ni(s)": [2.27, 2.27], "Si2–Si(s)": [2.85], "H3–Ni(s)": [1.58], "Cl4–Ni(s)": [2.35]}, "own_bonds_Å": {"Si2–H3": 1.7, "Si2–Cl4": 2.2, "Si2–Cl5": 2.06}, "bader_charge_e": -0.45, "bader_charges_e": {"Cl1": -0.48, "Si2": 1.77, "H3": -0.41, "Cl4": -0.63, "Cl5": -0.69}, "work_function_eV": {"the_layer_alone": 5.45, "with_it": 5.55}, "wavenumbers_cm-1": "63i 59 72 84 114 122 178 208 230 260 376 511 544 1018 1631", "to_the_nearest_spectators_Å": ["H3–F(l) 2.39", "Cl5–F(l) 3.22", "Cl1–P(l) 4.05"], "structure_Å": "Cl1 0.00 0.00 1.75; Si2 0.46 3.23 1.48; H3 1.08 4.76 1.05; Cl4 2.48 2.39 1.78; Cl5 -0.08 3.65 3.42; Ni(s) 1.25 0.07 -0.02; Si(s) 0.96 2.31 -1.17; Ni(s) 0.50 4.51 -0.40; Ni(s) -1.10 2.60 -0.04; Ni(s) 3.12 1.96 -0.44; F(l) 2.22 6.20 2.57; F(l) -3.22 3.77 2.70; P(l) -4.05 -0.17 1.77"}}, "notes": ["In RPBE the reactant lies above the free molecule at this structure, so barriers and rates from that state mean little there."], "doubts": ["Some of these results are doubtful; see the notes after them."], "notes_on_the_results": {"doubts": ["In rev-vdW-DF2 2 of 6 starts of SiHCl3* didn't stay as they were. The lowest of those became SiCl3* + H*, 0.12 eV below the given state, which may be short-lived.", "On PET-MAD 6 of 56 starts of SiHCl3* broke up, so it may split where it reaches the slab, as most of those starts put it in a ready hole in the layer. Its state is only the lowest that stayed whole.", "In rev-vdW-DF2 3 of 5 starts of SiHCl3* on the clean face didn't stay as they were. The lowest of those became SiCl3* + H*, 0.17 eV below the given state, which may be short-lived.", "On PET-MAD 28 of 112 starts of SiHCl3* on the clean face broke up, so it may split as it lands. Its state is only the lowest that stayed whole."]}, "run_times": ["a search for a fragment's layers with the learned potential PET-MAD (120 atoms): 4,139 s on 16 vCPUs (AMD EPYC).", "anneals by molecular dynamics, and relaxations with a learned potential, and not DFT (84 atoms): 119 s on one shared H100.", "relaxations with a learned potential, and not DFT (84 atoms): 1 s on one shared H100.", "rev-vdW-DF2 relaxation of a slab in our DFT code, 5 runs (84 atoms): 105 to 197 s each on 16 vCPUs (AMD EPYC).", "rev-vdW-DF2 single point on a slab in our DFT code, with a search for lower electronic states, 3 runs (84 to 89 atoms): 38 to 517 s each on 16 vCPUs (AMD EPYC, Intel Xeon).", "a search for a fragment's poses with the learned potential PET-MAD (77 atoms): 508 s on 16 vCPUs (AMD EPYC).", "a search for a step's saddles with the learned potential PET-MAD, 2 runs (77 to 89 atoms): 1,104 to 1,760 s each on 16 vCPUs (AMD EPYC).", "a search for a fragment's poses among spectators with the learned potential PET-MAD (89 atoms): 763 s on 16 vCPUs (AMD EPYC).", "rev-vdW-DF2 search for a saddle and its ends in our DFT code, with the learned potential PET-MAD choosing the steps (89 atoms): 642 s on 16 vCPUs (AMD EPYC).", "r²SCAN+rVV10 single point on a slab in our DFT code, with a search for lower electronic states, 2 runs (84 to 89 atoms): 178 to 214 s each on 16 vCPUs (AMD EPYC).", "optB88-vdW single point on a slab in our DFT code, with a search for lower electronic states, 2 runs (84 to 89 atoms): 59 to 66 s each on 16 vCPUs (AMD EPYC).", "RPBE single point on a slab in our DFT code, with a search for lower electronic states, 2 runs (84 to 89 atoms): 35 to 46 s each on 16 vCPUs (AMD EPYC).", "rev-vdW-DF2 force constants of an adsorbate by finite differences in our DFT code (89 atoms): 745 s on 16 vCPUs (Intel Xeon)."]}